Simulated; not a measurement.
{"formula": "Ca3Mg2Au4", "space_group": "C2/m", "property": "Bader charges", "method": {"name": "r²SCAN, with Bader's analysis of the density", "program": "our DFT code", "known_error": "In our tests on over 100 crystals, our DFT code's and VASP's mean charges of an element differed by 0.01 e in the median, and by about 0.3 e at most, in perchlorates, where our DFT code's match a calculation with all the electrons."}, "notes": ["Sites are numbered by element in the order of the structure's list, and are given only where an element's atoms differ by 0.05 e or more.", "A Bader charge is not an oxidation state: in a salt it's usually smaller, and in an alloy it also counts how the atoms share the space.", "Our own script averages the atoms' charges, and gives any maximum of the density on a bond between two like atoms of a non-metal or metalloid to those atoms.", "Electrons between the atoms, as in an electride, count as an atom's unless the density has a maximum there.", "The values leave out spin–orbit coupling."], "structure": {"cell": {"a": 12.11, "b": 4.328, "c": 9.073, "beta": 116.45}, "sites": [["Ca", "2a", 0, 0, 0], ["Ca", "4i", 0.3725, 0, 0.2952], ["Mg", "4i", 0.3236, 0, 0.6534], ["Au", "4i", 0.0777, 0, 0.4192], ["Au", "4i", 0.2897, 0, 0.9289]], "relaxed_in": "r²SCAN", "starting_structure": "a calculated one from the Alexandria database"}, "values": {"mean_charges_e": {"Ca": 1.42, "Mg": 1.44, "Au": -1.78}, "charges_of_unlike_sites_e": {"Ca1": 1.46, "Ca2": 1.4, "Au1": -2.09, "Au2": -1.48}, "mean_basin_volumes_Å3": {"Ca": 14.6, "Mg": 8.0, "Au": 38.3}}, "ground_state": {"method": "r²SCAN", "program": "our DFT code", "energy_above_hull_meV_per_atom": 35, "magnetic_order": "none"}, "run_times": {"this_property": ["Our DFT code, r²SCAN single point with Bader charges (9 atoms, 450 k-points): 14 s on 16 vCPUs (AMD EPYC)."]}}